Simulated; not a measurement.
{"formula": "V3Ge", "space_group": "Pm-3n", "property": "vacancy", "of": {"defect": "V vacancy", "charge": 0}, "method": {"name": "r²SCAN supercell, relaxed in a fixed cell", "program": "dft", "known_error": "In 25 pure metals the vacancy's energy was 0.3 eV from the measured one on average and up to 1.1 eV off; no alloy or metallic compound was checked, and of magnetic compounds only two oxides, whose O vacancies were 0.3 and 0.9 eV too high."}, "notes": ["It is in a ferromagnetic supercell of 64 atoms that repeats every 9.5 Å.", "In the compound the chemical potential of V is at most its element's, and wherever it is lower, the vacancy costs less by as much."], "caution": "Some of these results are doubtful; see the notes after them.", "values": {"formation_energy_with_its_atom_put_in_its_element_eV": 2.09, "the_same_with_no_atom_moved_eV": 2.25, "element_as": "bcc V (space group Im-3m)", "change_of_net_moment_muB": null}, "structure": {"cell": {"a": 4.735}, "sites": [["V", "6c", 0.25, 0, 0.5], ["Ge", "2a", 0, 0, 0]], "relaxed_in": "r²SCAN", "starting_structure": "a measured one from the Crystallography Open Database"}, "ground_state": {"method": "r²SCAN", "program": "dft", "energy_above_hull_meV_per_atom": 0, "magnetic_order": "ferromagnetic", "kind_of_order_is_decided_in_this_method": false}, "notes_on_the_results": {"notes": ["Relaxing moves the nearest atoms: 2 V by 0.14 Å inwards on average; 4 Ge by 0.03 Å outwards on average.", "It changes the crystal's net moment by −2.29 μB. The supercell loses most of its net moment, so a lone defect's effect on the moment may be very different.", "A learned potential (PET-OMat) gave DFT its first guess, and found no other low minimum by pushing the atoms around this vacancy.", "The remaining notes are on the crystal's structure and ground state.", "The magnetic order is undecided, since the lowest states are too close to rank with confidence. DFT often gives a metal weak moments that the real one lacks, so this one's may not be real."]}, "run_times": {"this_property": ["The learned potential PET-OMat, relaxations of a supercell with a vacancy (63 atoms, 1 defect position): 20 s on 16 vCPUs (Intel Xeon).", "r²SCAN relaxation in a fixed cell, 4 runs (3×3×3 k-mesh, spin-polarised, 4 steps): from 21 min (63 atoms) to 61 min (64 atoms) on 16 vCPUs (AMD EPYC), summing to 2.8 h.", "r²SCAN single point, 4 runs (8 atoms, spin-polarised): from 14 s (6×6×6 k-mesh) to 56 s (2,048 k-points) on 4 vCPUs (AMD EPYC), summing to 2.2 min.", "r²SCAN single point, 2 runs (63 atoms): 86 s (3×3×3 k-mesh) and 8.6 min (256 k-points) on 16 vCPUs (AMD EPYC).", "Together these used 48 vCPU-hours.", "Its runs, timed or not, include those on the perfect crystal, but not any shared ones behind its element's energy."]}}